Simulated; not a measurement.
{"material": "amorphous SiO₂/largely crystalline HfO₂ with an oxide layer of 75% V and 25% Mg", "family": "dipole layers between amorphous silica and largely crystalline hafnia", "design": {"dopant": "Mg", "codopant": "V", "share": 75}, "added_cations_1e14_per_cm2": {"Mg": 1.81, "V": 5.44}, "method": "Learned potentials made this structure. NEP89 quenched the two films, and PET-MAD relaxed them, and then, with every mass set to 25 u, melted the middle of the stack at 5000 K, held it at 3200 K for 4.5 ps, cooled it to 1400 K in 9 ps and then to 100 K, and relaxed it. r²SCAN at 500 eV (PAW, Γ point, dipole correction) then relaxed it for up to 12 steps, towards 0.12 eV/Å. Atoms tagged 0 stayed where the potentials put them, and those tagged 2 moved as one body. The undoped stacks' and crystalline oxides' values were calculated beforehand in the DFT code, with the same PAW files. A threshold shift is the vacuum step of a blank, which is the same stack with a layer of HfO₂, less this stack's.", "check_against_measurements": "This method missed its check: for six elements, differences between mean shifts were 0.32 V off, where 0.25 was allowed and predicting no change gives 0.44. That supports a large change's direction, and not its size. The other quantities are unchecked. No measured shift was compared for V.", "limits": "There is no silicon channel, gate metal or fixed charge, and the layer was put at the interface by hand. The potentials have no explicit long-range electrostatics. PET-MAD's energies favour large dipoles more than r²SCAN's do, so it probably exaggerates differences between layers. The slab's free faces can set its gap. The melt's height is fixed by an assumed volume for each oxide, which the added thickness mostly repeats.", "note": "This is one small glass. Its step scatters from glass to glass by 0.6 to 1.2 V, depending on the layer, so only the mean of many is a prediction. A state's shares are as the DFT code divides it among the atoms, and another division would give other shares.", "zero_of_the_shifts": "The blank only adds HfO₂ to HfO₂, which should shift nothing, yet its vacuum step lies 0.26 ± 0.05 V from that of the stack with no layer, for an unknown cause. So the zero of these shifts is unsure by about that much, and those from the blank were mostly more negative than the measured ones. This layer's mean shift is negative from the blank and positive from the stack with no layer, so the calculation doesn't show which way it moves a threshold.", "threshold_shift_of_all_cells_V": {"mean": -0.154, "standard_error": 0.07, "cells": 122, "mean_from_the_stack_with_no_layer": 0.121}, "left_out_of_the_mean_because": "the gap was under 0.2 eV", "r2SCAN": {"vacuum_step_hafnia_less_silica_eV": -2.777, "slab_gap_eV": 0.027, "highest_filled_state_shares": {"O": 0.94, "Si": 0.06, "Hf": 0.0, "V": 0.0, "Mg": 0.0}, "lowest_empty_state_shares": {"O": 0.21, "Si": 0.01, "Hf": 0.02, "V": 0.76, "Mg": 0.0}, "threshold_shift_V": 1.51, "largest_force_left_eV_per_angstrom": 0.113, "dopants": {"Mg": {"effective_coordination_number": 3.7, "oxygen_bond_angstrom": 1.995, "share_of_its_oxygens_on_Si": 0.71, "share_of_its_oxygens_on_Hf": 0.0}, "V": {"effective_coordination_number": 4.24, "oxygen_bond_angstrom": 1.759, "share_of_its_oxygens_on_Si": 0.25, "share_of_its_oxygens_on_Hf": 0.54}}, "Si_O_Si_bridges": 44, "oxygens_on_one_Si": 9, "O_O_bonds": 0}, "structure_from_the_learned_potentials": {"cell_angstrom": [10.5, 10.5, 30.0], "elements": "O O Si O O O O O O Si Si O Si Si Si O O O Si O O O Si O O O Si Si O O Si O O O Si O Si O O Si O O O O O Si O Si O Si Si O O Si Si Si O O O O O Si O O O O Si Si O O O O Hf O O Hf Hf O O Hf O O O Hf O O O O O O O O O Hf O O O Hf Hf O O Hf O Hf O O Hf O Hf O Hf O O O Hf O Hf Hf O O O O O Hf Hf O Hf Hf Hf Hf O O O O O O Hf O O O O Hf O O O V Mg O O O O V O V O O V O Mg O V O O O O O V O O", "tags": "0111101110000010111110111110000101101110001000100110001101101110110101012112212111112221121122221122211112222121211112222211211211111122112222221111111111111111111111111", "positions_angstrom": [[4.499, 5.243, 8.301], [1.665, 2.208, 10.064], [5.206, 4.087, 12.337], [6.075, 6.928, 13.072], [5.205, 8.858, 11.73], [5.368, 9.921, 8.131], [6.137, 4.502, 13.675], [9.264, 0.498, 9.821], [8.77, 8.479, 9.148], [0.792, 3.009, 8.952], [7.914, 2.068, 6.677], [8.447, 5.785, 8.811], [2.76, 0.124, 5.937], [0.438, 2.083, 6.167], [8.388, 7.062, 9.791], [2.792, 8.955, 5.524], [1.2, 5.378, 12.569], [10.373, 9.85, 7.551], [9.078, 7.02, 15.317], [6.894, 7.206, 10.466], [9.209, 6.666, 13.623], [0.823, 3.657, 5.782], [3.833, 8.4, 10.968], [6.01, 0.894, 10.168], [0.646, 9.228, 10.07], [7.767, 2.558, 10.929], [1.308, 1.782, 11.583], [3.788, 9.513, 8.325], [1.086, 4.467, 8.233], [6.609, 2.054, 5.672], [2.963, 7.455, 6.354], [2.501, 8.342, 11.886], [4.731, 3.863, 6.047], [5.389, 2.508, 12.148], [4.227, 5.404, 9.912], [4.02, 1.155, 5.518], [2.384, 4.472, 12.078], [0.007, 8.813, 12.559], [4.101, 6.967, 10.303], [8.201, 5.135, 7.354], [9.337, 1.757, 5.924], [6.716, 5.608, 6.785], [10.143, 1.838, 11.826], [8.079, 3.522, 7.381], [2.84, 0.066, 7.556], [6.01, 0.874, 8.547], [5.431, 4.785, 10.875], [5.057, 2.26, 6.205], [9.622, 5.495, 6.583], [9.172, 1.969, 10.437], [6.582, 1.578, 11.537], [3.342, 8.028, 7.832], [1.396, 0.926, 5.477], [5.08, 5.308, 6.772], [1.216, 9.283, 11.563], [9.311, 7.744, 12.394], [7.493, 1.018, 7.868], [1.689, 0.286, 12.001], [3.785, 4.602, 12.9], [1.676, 6.366, 6.371], [2.863, 4.68, 10.498], [6.523, 7.949, 11.855], [9.836, 3.182, 9.629], [4.261, 6.503, 5.974], [3.513, 9.562, 9.908], [9.399, 6.826, 11.066], [0.707, 5.04, 6.721], [9.917, 9.665, 9.028], [0.707, 1.94, 7.749], [1.981, 2.909, 12.48], [5.08, 1.998, 7.818], [7.301, 0.765, 12.691], [9.07, 4.796, 22.984], [5.556, 10.277, 20.866], [2.031, 5.208, 20.764], [3.818, 2.209, 24.09], [7.318, 2.21, 24.092], [10.106, 5.738, 15.598], [5.567, 6.158, 24.465], [1.955, 9.188, 19.137], [2.133, 10.349, 20.863], [9.063, 7.6, 20.691], [7.184, 10.325, 18.93], [9.088, 9.147, 19.233], [0.314, 8.932, 22.708], [9.071, 3.354, 24.514], [3.818, 8.932, 22.705], [1.915, 6.637, 16.584], [5.57, 2.334, 20.692], [3.822, 6.21, 22.506], [0.292, 10.487, 19.111], [2.044, 7.728, 20.638], [7.312, 8.93, 22.707], [9.062, 10.044, 22.991], [7.316, 6.212, 22.506], [9.063, 0.91, 24.464], [5.893, 5.444, 16.555], [0.349, 6.5, 20.353], [5.566, 10.048, 22.994], [7.322, 3.682, 22.698], [2.067, 3.351, 24.508], [0.375, 1.382, 20.464], [2.221, 2.28, 20.295], [5.611, 3.801, 19.261], [0.283, 7.982, 18.911], [0.318, 6.212, 22.505], [5.57, 4.798, 22.983], [5.566, 0.913, 24.471], [0.315, 7.455, 24.094], [8.96, 10.328, 20.876], [3.816, 7.456, 24.094], [7.329, 5.348, 18.664], [9.062, 8.6, 24.519], [5.7, 5.029, 20.866], [7.338, 6.501, 20.451], [7.366, 7.854, 18.874], [4.023, 6.455, 17.083], [0.316, 2.208, 24.088], [2.066, 6.156, 24.461], [3.82, 3.68, 22.696], [2.066, 0.909, 24.461], [0.314, 0.961, 22.505], [8.73, 7.158, 17.024], [7.303, 1.209, 20.394], [7.312, 7.456, 24.095], [0.023, 5.429, 18.356], [9.054, 3.768, 19.04], [2.066, 10.043, 22.989], [5.552, 9.065, 19.116], [3.649, 6.464, 20.398], [5.609, 7.817, 17.249], [9.054, 2.348, 20.535], [9.83, 8.48, 15.164], [2.332, 4.401, 17.519], [3.824, 0.961, 22.507], [2.066, 8.599, 24.517], [3.905, 1.134, 20.389], [5.463, 7.576, 20.482], [7.313, 0.962, 22.508], [0.318, 3.681, 22.694], [5.563, 8.603, 24.523], [2.07, 4.795, 22.983], [9.066, 6.158, 24.463], [5.569, 3.356, 24.509], [1.981, 1.717, 17.361], [5.868, 6.016, 14.51], [8.964, 1.323, 13.372], [4.037, 2.629, 18.716], [0.91, 3.748, 15.618], [10.153, 0.95, 15.111], [9.25, 3.238, 14.184], [2.219, 2.86, 18.429], [3.859, 10.245, 18.886], [10.355, 9.867, 16.099], [4.314, 6.456, 14.972], [1.295, 9.557, 16.841], [7.08, 6.683, 17.306], [9.17, 9.914, 17.232], [10.292, 4.958, 13.708], [4.342, 5.382, 18.747], [0.917, 5.343, 16.86], [3.455, 7.735, 18.582], [9.081, 5.062, 20.689], [7.369, 6.819, 15.304], [0.402, 2.951, 18.988], [9.162, 3.13, 16.94], [10.058, 2.732, 15.596], [7.908, 8.587, 12.402], [7.278, 2.744, 18.862]]}, "structure_after_r2SCAN": {"cell_angstrom": [10.5, 10.5, 30.0], "elements": "O O Si O O O O O O Si Si O Si Si Si O O O Si O O O Si O O O Si Si O O Si O O O Si O Si O O Si O O O O O Si O Si O Si Si O O Si Si Si O O O O O Si O O O O Si Si O O O O Hf O O Hf Hf O O Hf O O O Hf O O O O O O O O O Hf O O O Hf Hf O O Hf O Hf O O Hf O Hf O Hf O O O Hf O Hf Hf O O O O O Hf Hf O Hf Hf Hf Hf O O O O O O Hf O O O O Hf O O O V Mg O O O O V O V O O V O Mg O V O O O O O V O O", "tags": "0111101110000010111110111110000101101110001000100110001101101110110101012112212111112221121122221122211112222121211112222211211211111122112222221111111111111111111111111", "positions_angstrom": [[4.499, 5.243, 8.301], [1.679, 2.206, 10.052], [5.256, 4.057, 12.329], [6.167, 6.916, 13.101], [5.252, 8.836, 11.756], [5.368, 9.921, 8.131], [6.21, 4.472, 13.657], [9.31, 0.488, 9.812], [8.801, 8.477, 9.151], [0.792, 3.009, 8.952], [7.914, 2.068, 6.677], [8.447, 5.785, 8.811], [2.76, 0.124, 5.937], [0.438, 2.083, 6.167], [8.421, 7.06, 9.787], [2.792, 8.955, 5.524], [1.25, 5.316, 12.543], [10.398, 9.823, 7.541], [9.228, 6.957, 15.312], [6.939, 7.208, 10.484], [9.316, 6.628, 13.614], [0.823, 3.657, 5.782], [3.887, 8.377, 10.973], [6.016, 0.896, 10.166], [0.682, 9.206, 10.056], [7.801, 2.534, 10.935], [1.352, 1.756, 11.568], [3.788, 9.513, 8.325], [1.086, 4.467, 8.233], [6.609, 2.054, 5.672], [2.963, 7.455, 6.354], [2.547, 8.316, 11.879], [4.731, 3.863, 6.047], [5.433, 2.477, 12.17], [4.27, 5.384, 9.913], [4.02, 1.155, 5.518], [2.447, 4.423, 12.069], [0.06, 8.792, 12.546], [4.159, 6.944, 10.314], [8.201, 5.135, 7.354], [9.337, 1.757, 5.924], [6.716, 5.608, 6.785], [10.188, 1.813, 11.83], [8.079, 3.522, 7.381], [2.84, 0.066, 7.556], [6.01, 0.874, 8.547], [5.48, 4.755, 10.868], [5.057, 2.26, 6.205], [9.622, 5.495, 6.583], [9.208, 1.948, 10.447], [6.617, 1.554, 11.531], [3.342, 8.028, 7.832], [1.396, 0.926, 5.477], [5.08, 5.308, 6.772], [1.265, 9.255, 11.542], [9.376, 7.712, 12.384], [7.493, 1.018, 7.868], [1.732, 0.26, 11.975], [3.841, 4.567, 12.902], [1.676, 6.366, 6.371], [2.922, 4.642, 10.497], [6.582, 7.941, 11.877], [9.851, 3.181, 9.651], [4.261, 6.503, 5.974], [3.55, 9.541, 9.917], [9.442, 6.805, 11.051], [0.707, 5.04, 6.721], [9.953, 9.652, 9.022], [0.707, 1.94, 7.749], [2.057, 2.858, 12.471], [5.08, 1.998, 7.818], [7.35, 0.711, 12.659], [9.235, 4.775, 22.977], [5.724, 10.241, 20.857], [2.196, 5.169, 20.762], [3.984, 2.188, 24.082], [7.484, 2.189, 24.084], [10.219, 5.639, 15.578], [5.733, 6.138, 24.457], [2.113, 9.144, 19.114], [2.29, 10.309, 20.851], [9.226, 7.563, 20.689], [7.352, 10.279, 18.93], [9.255, 9.093, 19.234], [0.48, 8.912, 22.701], [9.236, 3.333, 24.506], [3.983, 8.911, 22.698], [2.047, 6.528, 16.592], [5.725, 2.298, 20.702], [3.988, 6.189, 22.498], [0.444, 10.434, 19.098], [2.206, 7.688, 20.623], [7.478, 8.91, 22.699], [9.228, 10.024, 22.984], [7.482, 6.191, 22.498], [9.229, 0.889, 24.456], [6.032, 5.406, 16.524], [0.507, 6.453, 20.338], [5.731, 10.027, 22.987], [7.488, 3.661, 22.69], [2.233, 3.33, 24.5], [0.524, 1.329, 20.449], [2.379, 2.238, 20.313], [5.762, 3.753, 19.264], [0.444, 7.921, 18.905], [0.484, 6.192, 22.497], [5.736, 4.777, 22.975], [5.732, 0.892, 24.463], [0.48, 7.434, 24.087], [9.136, 10.3, 20.87], [3.982, 7.435, 24.087], [7.464, 5.291, 18.66], [9.228, 8.579, 24.511], [5.863, 4.989, 20.857], [7.5, 6.455, 20.434], [7.535, 7.805, 18.863], [4.166, 6.412, 17.073], [0.482, 2.188, 24.081], [2.232, 6.135, 24.453], [3.986, 3.659, 22.688], [2.232, 0.889, 24.454], [0.48, 0.94, 22.497], [8.894, 7.1, 17.016], [7.462, 1.176, 20.386], [7.478, 7.435, 24.088], [0.151, 5.364, 18.352], [9.215, 3.711, 19.036], [2.232, 10.022, 22.982], [5.725, 9.026, 19.102], [3.803, 6.427, 20.375], [5.754, 7.77, 17.261], [9.209, 2.313, 20.542], [10.017, 8.401, 15.168], [2.424, 4.293, 17.532], [3.99, 0.94, 22.5], [2.232, 8.578, 24.51], [4.063, 1.088, 20.38], [5.619, 7.535, 20.458], [7.479, 0.941, 22.5], [0.484, 3.66, 22.686], [5.729, 8.582, 24.516], [2.236, 4.774, 22.975], [9.232, 6.137, 24.455], [5.734, 3.335, 24.502], [2.131, 1.591, 17.41], [5.986, 5.97, 14.521], [9.012, 1.263, 13.378], [4.197, 2.563, 18.724], [1.052, 3.64, 15.615], [10.271, 0.882, 15.13], [9.345, 3.165, 14.196], [2.379, 2.77, 18.436], [4.025, 10.189, 18.881], [10.529, 9.787, 16.096], [4.425, 6.415, 14.983], [1.459, 9.478, 16.857], [7.227, 6.64, 17.288], [9.342, 9.814, 17.227], [10.343, 4.886, 13.669], [4.481, 5.32, 18.727], [1.037, 5.238, 16.841], [3.591, 7.678, 18.563], [9.237, 5.025, 20.683], [7.515, 6.756, 15.308], [0.555, 2.878, 18.991], [9.296, 3.063, 16.955], [10.174, 2.657, 15.597], [7.979, 8.56, 12.426], [7.428, 2.694, 18.872]]}, "run_times": ["melt and quench of 2 cells with the learned potential PET-MAD, 64 runs (169 atoms): 4,422 to 5,879 s each on 4 vCPUs (AMD EPYC).", "r²SCAN relaxation, 128 runs (169 atoms): 109 to 1,428 s each on 16 vCPUs (AMD EPYC, Intel Xeon).", "HSE06 single point, 4 runs (169 atoms): 686 to 1,022 s each on 16 vCPUs (AMD EPYC)."]}